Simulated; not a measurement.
{"formula": "GeSi3", "space_group": "P-4m2", "property": "a dopant's or impurity's charge states, levels and formation energy", "of": {"defect": "Pd on Si's site", "site": ["Si", "1c", 0.5, 0.5, 0.5]}, "series": ["Guests on Si's site in GeSi3 (P-4m2)", "Pd on Si's site in different crystals"], "results": {"r²SCAN": {"method": {"name": "r²SCAN supercell at one k-point, searched from several starting structures in PBEsol, corrected for its size, and set against HSE06's band edges, with the energies of the states that are stable or nearly so from a larger supercell of 96 atoms at four k-points", "program": "VASP 6.6.1 for the supercells and the alignment of the band edges, and our DFT code for the host's permittivities, gap in HSE06 and competing phases, with our own scripts for the search, the relaxations and the size correction", "known_error": "As it's run here, against 33 measured levels of 4d and 5d metals on a site (21 in Si or Ge), this method was 0.18 eV off on average, or 14% of the gap (35% at worst), and mostly too high, where guessing mid-gap is 26% off. Any that it didn't find in the gap (5) count as at its edge. That passed our mark. For impurities of all sorts it missed our pass mark in Ge, since it lacked over a fifth of the levels and it often mistook the change from one guest to another: 29 levels were 24% of the gap off on average, and mostly too high. The tests of the method as it's run here weren't blind: the calculation, and our rules for which values count, were refined after results on those cases had been seen, though nothing was fitted to them. Formation energies were checked only for 8 interstitial 3d metals in Si, and were 0.43 eV (16%) from measured ones on average, and mostly too low.", "formation_energies": "They are VASP's, all raised by 0.01 eV, which is our DFT code's difference from it on single points at a charge of 0, each with its own elements. That is because VASP's PAW files here are lighter."}, "values": {"host_band_gap_in_HSE06_eV": 0.92, "stable_charges": [2, 1, 0, -1], "transition_levels": [{"charges": "+2/+1", "above_valence_band_eV": 0.03, "below_conduction_band_eV": 0.89}, {"charges": "+1/0", "above_valence_band_eV": 0.31, "below_conduction_band_eV": 0.61}, {"charges": "0/-1", "above_valence_band_eV": 0.72, "below_conduction_band_eV": 0.21}], "formation_energy_with_fermi_level_at_valence_band_top_eV": {"+2": 1.8, "+1": 1.83, "0": 2.14, "-1": 2.86, "-2": 4.14}, "formation_energy_with_fermi_level_in_mid_gap_eV": 2.14, "growth_for_these_energies": {"favours_the_defect": "most", "chemical_potentials_from_elements_at_0_K_eV": {"Pd": -1.02, "Si": 0.0}, "in_equilibrium_with": ["the phases into which the crystal would decompose, in its place", "elemental Si", "solid Pd₂Si from the Materials Project"]}, "unpaired_electrons": {"+2": 0, "+1": 1, "0": 0, "-1": 1}, "capture_of_a_carrier": {"check_of_the_relaxation_energy": {"method": "r²SCAN in VASP, on its own structures, corrected for each cell's size", "in_the_first_supercell_at_one_k_point_eV": 0.19, "in_96_atoms_with_four_k_points_eV": 0.12, "note": "If the defect's level is nearly degenerate, those four can hide a real Jahn–Teller distortion, and that cell's value may itself be too low."}, "doubt": "In r²SCAN a larger supercell with four k-points makes the relaxation energy 37% lower. If the defect's level is nearly degenerate, those four can hide a real Jahn–Teller distortion, and that cell's value may itself be too low. Neither cell's value is known to be right. This capture's own is the first cell's, so it and the distance, Huang–Rhys factor, barrier and emission that go with it can't be trusted. The zero-phonon line doesn't depend on it.", "charge_before": 1, "captures": "electron", "zero_phonon_line_eV": 0.62, "relaxation_energy_eV": 0.19, "mean_phonon_energy_meV": 28, "huang_rhys_factor": null, "classical_barrier_to_nonradiative_capture_eV": null, "emission_peak_if_radiative_eV": null, "emission_width_at_300_K_eV": null}}, "bader_charges": {"method": "Bader's partition of r²SCAN's density in our DFT code, on VASP's structures and spins, in units of e. They are usually much smaller than formal charges.", "doubt": "For this defect, or for many in silicon, our DFT code warned of the partition, or left some electrons in basins without a nucleus. So all these charges may be far off.", "by_the_cell's_charge": {"+2": {"guest": -0.94, "atom_that_it_replaces": 0.05, "nearest_neighbours": [{"element": "Si", "count": 4, "mean_charge": 0.39, "in_the_perfect_crystal": 0.17}]}, "+1": {"guest": -0.98, "atom_that_it_replaces": 0.05, "nearest_neighbours": [{"element": "Si", "count": 4, "mean_charge": 0.39, "in_the_perfect_crystal": 0.17}]}, "0": {"guest": -1.04, "atom_that_it_replaces": 0.05, "nearest_neighbours": [{"element": "Si", "count": 4, "mean_charge": 0.42, "in_the_perfect_crystal": 0.17}]}, "−1": {"guest": -1.09, "atom_that_it_replaces": 0.05, "nearest_neighbours": [{"element": "Si", "count": 4, "mean_charge": 0.48, "in_the_perfect_crystal": 0.17}]}}}, "second_code": {"method": "Our DFT code repeated the stable states in r²SCAN as single points on VASP's structures and spins, with its own PAW files and its own energies of the elements. It then searched each for a lower electronic state, with the spin free and the atoms held. The structures, the band edges, any change in a larger supercell and any hydrogen-like estimate are taken from the first calculation, so those aren't checked.", "levels_above_valence_band": {"(+2/+1)": {"VASP_eV": 0.03, "dft_eV": 0.04, "difference_as_percent_of_the_gap": 1.1}, "(+1/0)": {"VASP_eV": 0.31, "dft_eV": 0.32, "difference_as_percent_of_the_gap": 0.8}, "(0/−1)": {"VASP_eV": 0.72, "dft_eV": 0.71, "difference_as_percent_of_the_gap": -1.1}}, "formation_energy_from_the_elements_in_mid_gap": {"VASP_eV": 1.11, "dft_eV": 1.11, "difference_as_percent": 0.5}, "search_by_charge": {"+2": "It found no state more than 0.05 eV lower.", "+1": "It found no state more than 0.05 eV lower.", "0": "It found no state more than 0.05 eV lower.", "−1": "It found no state more than 0.05 eV lower."}}, "g0w0": {"method": "Our DFT code ran G₀W₀ from r²SCAN, without spin–orbit coupling, on the host's own cell, with a k-mesh of 4×4×3, and on the defect's closed shells, with the supercell's 48 sites and one k-point. A closed shell's quasiparticle gives the level with the atoms held, and our own code corrects that for the cell's size, taking its charge as a point. VASP's energy of the relaxation that follows is added where an electron leaves, and subtracted where one arrives. A level that takes several electrons at once is the mean of its steps. These levels weren't converged in the cell's size or checked against measurements, and a d or f level can depend strongly on the functional from which G₀W₀ starts.", "host's_gap_eV": 1.05, "levels": {"(+2/+1)": {"r²SCAN's_level_as_percent_of_HSE06's_gap": 3, "G₀W₀'s_level_above_its_valence_band_eV": -0.02, "as_percent_of_its_gap": -2, "steps": [{"from_charge": 2, "to_charge": 1, "G₀W₀'s_level_with_the_atoms_held_eV": 0.02, "r²SCAN's_relaxation_energy_eV": 0.16, "change_in_a_larger_supercell_eV": 0.11}]}, "(+1/0)": {"r²SCAN's_level_as_percent_of_HSE06's_gap": 33, "G₀W₀'s_level_above_its_valence_band_eV": 0.32, "as_percent_of_its_gap": 30, "steps": [{"from_charge": 0, "to_charge": 1, "G₀W₀'s_level_with_the_atoms_held_eV": 0.06, "r²SCAN's_relaxation_energy_eV": 0.17, "change_in_a_larger_supercell_eV": 0.08}]}, "(0/−1)": {"r²SCAN's_level_as_percent_of_HSE06's_gap": 78, "G₀W₀'s_level_above_its_valence_band_eV": 0.72, "as_percent_of_its_gap": 69, "steps": [{"from_charge": 0, "to_charge": -1, "G₀W₀'s_level_with_the_atoms_held_eV": 1.07, "r²SCAN's_relaxation_energy_eV": 0.11, "change_in_a_larger_supercell_eV": -0.24}]}}}}, "HSE06": {"method": {"name": "HSE06 supercell at one k-point, with the atoms relaxed from where r²SCAN left them after a search in PBEsol, and corrected for its size, with r²SCAN's changes of energy in a larger supercell of 96 atoms at four k-points", "program": "Our DFT code, after the semilocal runs in VASP 6.6.1, with our own scripts for the search, the relaxations and the size correction", "known_error": "As it's run here, against 33 measured levels of 4d and 5d metals on a site (21 in Si or Ge), this method was 0.12 eV off on average, or 10% of the gap (32% at worst), and mostly too high, where guessing mid-gap is 26% off. Any that it didn't find in the gap (6) count as at its edge. That passed our mark. For impurities of all sorts it missed our pass mark in Ge, since it lacked over a fifth of the levels and it often mistook the change from one guest to another: 30 levels were 24% of the gap off on average, and mostly too high. The tests of the method as it's run here weren't blind: the calculation, and our rules for which values count, were refined after results on those cases had been seen, though nothing was fitted to them."}, "values": {"host_band_gap_eV": 0.91, "stable_charges": [1, 0, -1], "transition_levels": [{"charges": "+1/0", "above_valence_band_eV": 0.21, "below_conduction_band_eV": 0.71}, {"charges": "0/-1", "above_valence_band_eV": 0.66, "below_conduction_band_eV": 0.25}], "capture_of_a_carrier": {"check_of_the_relaxation_energy": {"method": "r²SCAN in VASP, on its own structures, corrected for each cell's size", "in_the_first_supercell_at_one_k_point_eV": 0.11, "in_96_atoms_with_four_k_points_eV": 0.08}, "charge_before": -1, "captures": "hole", "zero_phonon_line_eV": 0.66, "relaxation_energy_eV": 0.13, "mean_phonon_energy_meV": 31, "huang_rhys_factor": 4.3, "classical_barrier_to_nonradiative_capture_eV": 0.52, "emission_peak_if_radiative_eV": 0.53, "emission_width_at_300_K_eV": 0.21}}}, "DD-RSH-CAM": {"method": {"name": "DD-RSH-CAM supercell at one k-point, with the atoms relaxed from where r²SCAN left them after a search in PBEsol, and corrected for its size, with r²SCAN's changes of energy in a larger supercell of 96 atoms at four k-points", "program": "Our DFT code, after the semilocal runs in VASP 6.6.1, with our own scripts for the search, the relaxations and the size correction", "known_error": "As it's run here, against 31 measured levels of 4d and 5d metals on a site (21 in Si or Ge), this method was 0.17 eV off on average, or 13% of the gap (32% at worst), and mostly too high, where guessing mid-gap is 25% off. Any that it didn't find in the gap (6) count as at its edge. That passed our mark. It gave no value for 2 more. For impurities of all sorts it missed our pass mark in Ge, since it lacked over a fifth of the levels and it often mistook the change from one guest to another: 30 levels were 23% of the gap off on average, and mostly too high. The tests of the method as it's run here weren't blind: the calculation, and our rules for which values count, were refined after results on those cases had been seen, though nothing was fitted to them."}, "values": {"host_band_gap_eV": 0.86, "stable_charges": [1, 0, -1], "transition_levels": [{"charges": "+1/0", "above_valence_band_eV": 0.2, "below_conduction_band_eV": 0.66}, {"charges": "0/-1", "above_valence_band_eV": 0.67, "below_conduction_band_eV": 0.2}], "capture_of_a_carrier": {"check_of_the_relaxation_energy": {"method": "r²SCAN in VASP, on its own structures, corrected for each cell's size", "in_the_first_supercell_at_one_k_point_eV": 0.19, "in_96_atoms_with_four_k_points_eV": 0.12, "note": "If the defect's level is nearly degenerate, those four can hide a real Jahn–Teller distortion, and that cell's value may itself be too low."}, "doubt": "In r²SCAN a larger supercell with four k-points makes the relaxation energy 37% lower. If the defect's level is nearly degenerate, those four can hide a real Jahn–Teller distortion, and that cell's value may itself be too low. Neither cell's value is known to be right. This capture's own is the first cell's, so it and the distance, Huang–Rhys factor, barrier and emission that go with it can't be trusted. The zero-phonon line doesn't depend on it.", "charge_before": 1, "captures": "electron", "zero_phonon_line_eV": 0.66, "relaxation_energy_eV": 0.19, "mean_phonon_energy_meV": 28, "huang_rhys_factor": null, "classical_barrier_to_nonradiative_capture_eV": null, "emission_peak_if_radiative_eV": null, "emission_width_at_300_K_eV": null}}}}, "agreement": "The functionals r²SCAN, HSE06 and DD-RSH-CAM agree that this defect can turn positive (a donor level) or negative (an acceptor level), but not on its charges: in r²SCAN it is stable at a charge of +2, +1, 0 and −1; in HSE06 and DD-RSH-CAM at +1, 0 and −1. A level counts here however deep it is, and needn't dope the crystal. Of the levels that can be compared, (+1/0) differs most: r²SCAN, HSE06 and DD-RSH-CAM put it 34%, 23% and 23% of the way up their gaps, and differ by 11% of the gap. These results aren't independent: the hybrids start from r²SCAN's structures and spins, or from each other's, and try no other charge, and r²SCAN takes HSE06's band edges.", "formation_energy_from_the_elements_in_mid_gap": {"about": "The guest comes from its element at 0 K, and any atom that it replaces returns to its own, so no compound limits their chemical potentials. The Fermi level is in the middle of HSE06's gap, and each method has its own lowest charge there. The elements have r²SCAN's structures and magnetic orders in each method, but for weak moments and moves worth under 0.05 eV, and any change that r²SCAN found in a larger supercell is added in each. Unless it's noted otherwise, the r²SCAN and rev-vdW-DF2 values are VASP's, shifted by our DFT code's difference from it on single points in r²SCAN. The HSE06 value comes from the same code and supercells as its levels, with no dispersion forces. The rev-vdW-DF2 value comes from single points in VASP on r²SCAN's structures and spins, at each charge within 0.5 eV of the lowest in r²SCAN. HSE06's and rev-vdW-DF2's formation energies haven't been checked against measurements. HSE06's value rests on elemental Pd, and a hybrid is poorly suited to a metal with partly filled d bands.", "r²SCAN": {"program": "VASP, shifted towards our DFT code", "charge": 0, "energy_eV": 1.11}, "HSE06": {"program": "our DFT code", "charge": 0, "energy_eV": 1.1, "by_charge_with_fermi_level_at_valence_band_top_eV": {"+1": 0.89, "0": 1.1, "−1": 1.76}}, "rev-vdW-DF2": {"program": "VASP, shifted towards our DFT code", "charge": 0, "energy_eV": 0.92}, "agreement": {"on_the_sign": "they agree", "spread_eV": 0.19, "spread_as_percent_of_the_mean_size": 18}}, "explaining_quantities": {"about": "These are for the first supercell, and the charges that came out stable, except those whose energy is only an estimate. Each functional relaxes from the last one's structure, and stops once it's predicted to gain under 8 meV more (16 in r²SCAN, after its first step), so distances may be a few hundredths of an Å off its own minimum, or still the last one's. One k-point can split bonds that should be equal, by as much as 6% for a soft centre in a narrow gap, and so a splitting of that size doesn't show a real distortion. A guest's move off its site may be false too. Orbitals are Kohn–Sham ones at the supercell's one k-point, which misses the band edges, and count from that functional's own valence-band top with no correction for the cell's charge, so they aren't transition levels. The nearest atoms needn't all be bonded.", "host_band_edges_on_r²SCAN's_structure_with_the_mean_potentials_aligned": {"r²SCAN": {"valence_band_top_eV": 0.0, "conduction_band_bottom_eV": 0.57}, "HSE06": {"valence_band_top_eV": -0.23, "conduction_band_bottom_eV": 0.69}}, "host_static_permittivity_in_r²SCAN_principal_values": [12.4, 12.4, 12.4], "r²SCAN": {"moments_and_shares": "within VASP's atomic spheres", "nearest_atoms_of_the_replaced_atom_Å": {"Si": [2.36, 2.36, 2.36, 2.36]}, "by_charge": {"+2": {"nearest_atoms_Å": {"Si": [2.37, 2.38, 2.39, 2.4]}, "guest_off_its_site_Å": 0.11, "largest_move_of_a_host_atom_Å": 0.11, "the_cell's_moment_μB": 0, "highest_filled_orbital": {"eV": -0.58, "percent_on_the_guest": 9}, "lowest_empty_orbital": {"eV": 0.19, "percent_on_the_guest": 34}}, "+1": {"nearest_atoms_Å": {"Si": [2.36, 2.36, 2.37, 2.38]}, "guest_off_its_site_Å": 0.06, "largest_move_of_a_host_atom_Å": 0.11, "the_cell's_moment_μB": 1, "moment_on_the_guest_μB": 0.17, "highest_filled_orbital": {"eV": -0.13, "percent_on_the_guest": 31}, "lowest_empty_orbital": {"eV": 0.31, "percent_on_the_guest": 33}}, "0": {"nearest_atoms_Å": {"Si": [2.32, 2.32, 2.36, 2.37]}, "guest_off_its_site_Å": 0.23, "largest_move_of_a_host_atom_Å": 0.22, "the_cell's_moment_μB": 0, "highest_filled_orbital": {"eV": -0.05, "percent_on_the_guest": 28}, "lowest_empty_orbital": {"eV": 0.72, "percent_on_the_guest": 31}}, "-1": {"nearest_atoms_Å": {"Si": [2.32, 2.32, 2.33, 2.34]}, "guest_off_its_site_Å": 0.18, "largest_move_of_a_host_atom_Å": 0.17, "the_cell's_moment_μB": 1, "moment_on_the_guest_μB": 0.18, "highest_filled_orbital": {"eV": 0.5, "percent_on_the_guest": 32}, "lowest_empty_orbital": {"eV": 0.85, "percent_on_the_guest": 30}}}}, "HSE06": {"moments_and_shares": "Hirshfeld's and Voronoi's, in our DFT code", "nearest_atoms_of_the_replaced_atom_Å": {"Si": [2.36, 2.36, 2.36, 2.36]}, "by_charge": {"+1": {"nearest_atoms_Å": {"Si": [2.36, 2.37, 2.38, 2.39]}, "guest_off_its_site_Å": 0.08, "largest_move_of_a_host_atom_Å": 0.12, "the_cell's_moment_μB": 1, "moment_on_the_guest_μB": 0.2, "highest_filled_orbital": {"eV": -0.17, "percent_on_the_guest": 16}, "lowest_empty_orbital": {"eV": 0.62, "percent_on_the_guest": 18}}, "0": {"nearest_atoms_Å": {"Si": [2.32, 2.32, 2.36, 2.37]}, "guest_off_its_site_Å": 0.26, "largest_move_of_a_host_atom_Å": 0.26, "the_cell's_moment_μB": 0, "highest_filled_orbital": {"eV": -0.12, "percent_on_the_guest": 14}, "lowest_empty_orbital": {"eV": 1.06, "percent_on_the_guest": 17}}, "-1": {"nearest_atoms_Å": {"Si": [2.32, 2.32, 2.33, 2.35]}, "guest_off_its_site_Å": 0.2, "largest_move_of_a_host_atom_Å": 0.19, "the_cell's_moment_μB": 1, "moment_on_the_guest_μB": 0.22, "highest_filled_orbital": {"eV": 0.5, "percent_on_the_guest": 17}, "lowest_empty_orbital": {"eV": 1.2, "percent_on_the_guest": 19}}}}, "DD-RSH-CAM": {"moments_and_shares": "Hirshfeld's and Voronoi's, in our DFT code", "nearest_atoms_of_the_replaced_atom_Å": {"Si": [2.36, 2.36, 2.36, 2.36]}, "by_charge": {"+1": {"nearest_atoms_Å": {"Si": [2.36, 2.36, 2.37, 2.38]}, "guest_off_its_site_Å": 0.07, "largest_move_of_a_host_atom_Å": 0.13, "the_cell's_moment_μB": 1, "moment_on_the_guest_μB": 0.19, "highest_filled_orbital": {"eV": -0.16, "percent_on_the_guest": 15}, "lowest_empty_orbital": {"eV": 0.6, "percent_on_the_guest": 17}}, "0": {"nearest_atoms_Å": {"Si": [2.32, 2.32, 2.35, 2.36]}, "guest_off_its_site_Å": 0.25, "largest_move_of_a_host_atom_Å": 0.26, "the_cell's_moment_μB": 0, "highest_filled_orbital": {"eV": -0.12, "percent_on_the_guest": 13}, "lowest_empty_orbital": {"eV": 1.07, "percent_on_the_guest": 16}}, "-1": {"nearest_atoms_Å": {"Si": [2.32, 2.32, 2.32, 2.34]}, "guest_off_its_site_Å": 0.19, "largest_move_of_a_host_atom_Å": 0.19, "the_cell's_moment_μB": 1, "moment_on_the_guest_μB": 0.21, "highest_filled_orbital": {"eV": 0.49, "percent_on_the_guest": 16}, "lowest_empty_orbital": {"eV": 1.18, "percent_on_the_guest": 18}}}}}, "structure": {"host": {"relaxed_in": "r²SCAN", "relaxed_by": "our DFT code", "cell": {"a": 3.886, "c": 5.493}, "sites": [["Ge", "1a", 0, 0, 0], ["Si", "1c", 0.5, 0.5, 0.5], ["Si", "2g", 0, 0.5, 0.2549]], "starting_structure": "an ordered model of a disordered alloy, made by putting other elements into a structure from the Materials Project or the Crystallography Open Database and relaxing it with the learned potential PET-OMat"}, "defect_in_r²SCAN": {"supercell_vectors_Å": [[-3.886, -7.771, -5.493], [3.886, -7.771, 5.493], [-7.771, 3.886, 5.493]], "the_16_nearest_atoms_from_the_guest_by_charge_Å": {"+2": [["Si", -1.9, 0.01, -1.42], ["Si", 1.89, 0.0, -1.44], ["Si", -0.03, 2.04, 1.24], ["Si", -0.02, -2.05, 1.24], ["Ge", 1.93, 1.92, 2.61], ["Ge", 1.93, -1.95, 2.61], ["Ge", -1.97, -1.94, 2.62], ["Ge", -1.97, 1.93, 2.63], ["Si", 3.84, -0.01, -0.08], ["Si", -3.88, 0.0, -0.08], ["Si", 0.0, 3.94, -0.14], ["Ge", 1.89, -1.96, -2.85], ["Si", -0.02, -3.94, -0.17], ["Ge", 1.9, 1.96, -2.85], ["Ge", -1.92, -1.95, -2.85], ["Ge", -1.92, 1.97, -2.85]], "+1": [["Si", -2.02, 0.01, -1.21], ["Si", 2.02, 0.0, -1.22], ["Si", -0.02, 1.94, 1.37], ["Si", 0.0, -1.96, 1.36], ["Ge", 1.92, -1.94, -2.65], ["Ge", 1.93, 1.94, -2.65], ["Ge", -1.94, -1.94, -2.67], ["Ge", -1.94, 1.96, -2.67], ["Ge", 1.93, 1.92, 2.76], ["Ge", 1.93, -1.93, 2.77], ["Ge", -1.94, -1.93, 2.77], ["Si", 0.01, -3.9, 0.01], ["Si", -0.02, 3.9, 0.03], ["Ge", -1.95, 1.93, 2.78], ["Si", 3.96, -0.01, 0.08], ["Si", -3.97, 0.01, 0.08]], "0": [["Si", 2.11, 0.01, -0.96], ["Si", -2.11, 0.0, -0.98], ["Si", -0.01, 1.85, 1.47], ["Si", 0.01, -1.86, 1.46], ["Ge", 1.95, -1.9, -2.45], ["Ge", 1.96, 1.92, -2.45], ["Ge", -1.96, -1.91, -2.49], ["Ge", -1.96, 1.92, -2.49], ["Si", -0.04, 3.87, 0.19], ["Si", 0.03, -3.87, 0.18], ["Ge", 1.92, 1.92, 2.9], ["Ge", -1.92, -1.92, 2.91], ["Ge", 1.92, -1.93, 2.91], ["Ge", -1.92, 1.92, 2.92], ["Si", -4.05, 0.01, 0.25], ["Si", 4.07, -0.01, 0.24]], "-1": [["Si", 2.05, 0.11, -1.07], ["Si", -2.05, 0.09, -1.08], ["Si", 0.0, 1.85, 1.42], ["Si", 0.0, -1.8, 1.5], ["Ge", 1.95, -1.84, -2.51], ["Ge", -1.96, -1.86, -2.54], ["Ge", 1.99, 1.98, -2.56], ["Si", 0.01, -3.79, 0.16], ["Ge", -1.98, 1.97, -2.57], ["Si", -0.02, 3.87, 0.16], ["Ge", -1.91, 1.95, 2.87], ["Ge", 1.93, -1.9, 2.9], ["Ge", 1.93, 1.97, 2.86], ["Ge", -1.93, -1.91, 2.91], ["Si", -3.99, 0.05, 0.17], ["Si", 4.01, 0.04, 0.16]]}}}, "notes": {"on all the methods": ["Charges from +2 to −4 were calculated, in a supercell of 48 atoms whose images lie 10.3 Å apart. There, at one mean-value k-point, away from Γ, VASP relaxed 81 defect structures with PBEsol, and then, with r²SCAN, the best at each charge that the defect held. A relaxation stops, often at its first step in the second functional, once it is predicted to gain under 4 meV more in the first or 8 meV in the second (16 after its first step), and that gain is counted. One that runs out of steps may have up to 50 meV left. The size correction (after Kumagai and Oba) uses a static permittivity of 12.4. Of the structures in PBEsol, 28 began from random distortions on the reported site, at charges of +2, +1, 0, −1 and −2. Where PBEsol left other forms near the best there, the lowest few were relaxed in r²SCAN too. That stage found no clearly lower state that is counted. Each of two sites of Si had its own search through the charges. The numbers here are for the site Si1, on which the defect costs least in r²SCAN, to within 0.05 eV, at a charge of 0.", "The levels on the other site are only for information, and are from r²SCAN's energies in the first supercell, counted from HSE06's valence-band top. On Si2 it costs 0.12 eV more in mid-gap, and has (+1/0) at 0.30 eV; (0/−1) at 0.91 eV.", "Only the nearest neighbours are listed, so longer bonds may be left out.", "An element's sites are numbered in the order in which the structure lists them.", "Every value leaves out spin–orbit coupling, which in r²SCAN narrows the host's gap by 0.04 eV (7%).", "The host was relaxed with its symmetry kept. On a coarser k-mesh that both codes took, VASP's gap with the supercell's PAW files differs from our DFT code's in HSE06 by +0.010 eV (+1.1%), and in DD-RSH-CAM by +0.031 eV (+3.5%).", "DD-RSH-CAM's share of exact exchange comes from the electronic permittivity in r²SCAN, and wasn't made self-consistent. Fitted to the screening in the random-phase approximation on r²SCAN's bands, its inverse range is 1.23 Å⁻¹.", "The search can still miss a lower structure. In 91 settled defects of a random sample, twelve further random starting structures at each charge that they held lowered the least energy at some Fermi level by over 0.1 eV in 11, in r²SCAN's first supercell. The median of those falls was 0.4 eV (17% of the gap), and the largest 1.9 eV. Counting unstable charges too, 27 of 424 states fell by over 0.1 eV. This record's values include no such further random structures.", "To scale any error here, 0.1 eV is 11% of this crystal's gap in HSE06. The tests and other runs of ours that the methods' notes cite mostly used earlier builds of the programs."], "on r²SCAN": ["Aligned by the mean electrostatic potential, HSE06's valence-band top lies 0.23 eV below r²SCAN's, and its conduction-band bottom 0.12 eV above r²SCAN's, whose gap is 0.57 eV with the supercell's settings. Unless it is said below, a deep level stays put while those edges move, so its depth changes by that edge's shift.", "With r²SCAN, VASP also relaxed the states that are stable or nearly so in a larger supercell, of 96 atoms whose images lie 13.5 Å apart, and corrected them likewise. That changed their energies by +0.15 eV at +2, +0.26 eV at +1, +0.35 eV at 0 and +0.10 eV at −1. In that cell they and the perfect crystal were last relaxed with four k-points in place of one, which by itself changed their energies by up to 0.26 eV. The results include those changes, while the structures and the relaxation that follows a capture are the first cell's. Any other charge takes the change of the nearest one that was repeated. Counting from the valence-band top, the first cell alone gave (+1/0) at 0.23 eV. A still larger cell might move (+2/+1), (0/−1) and the formation energy by up to as much again, either way.", "At a charge of −1, with one unpaired electron and 51% of the atoms' spin on one Pd and one Si, it has 4 Si at 2.32 to 2.34 Å, where Si had 4 Si at 2.36 Å. At a charge of 0, it has 4 Si at 2.32 to 2.37 Å, where Si had 4 Si at 2.36 Å. At a charge of +1, with one unpaired electron and 62% of the atoms' spin on one Pd and two Si, it has 4 Si at 2.36 to 2.38 Å, where Si had 4 Si at 2.36 Å. At a charge of +2, it has 4 Si at 2.37 to 2.40 Å, where Si had 4 Si at 2.36 Å.", "These energies put the crystal 8 meV per atom above its competing phases of other formulas, which is within the functional's error, so it is taken as level with them, which narrows the chemical potentials' range or fixes them.", "At a charge of +1 the defect can capture an electron from the conduction-band bottom, which frees 0.62 eV. The atoms then move, by 2.6 amu^½ Å in mass-weighted distance, and give 0.19 eV to phonons. By the forces that set off that motion, the phonons' mean energy is 28 meV. Any error in HSE06's gap passes into these energies. This isn't the light of a transition within Pd's own d or f shells, which wasn't calculated. In our tests of an earlier version of this method in GaN, emission peaks were 0.15 to 0.9 eV too low, or 4 to 26% of its gap. In r²SCAN a larger supercell with four k-points makes the relaxation energy 37% lower. If the defect's level is nearly degenerate, those four can hide a real Jahn–Teller distortion, and that cell's value may itself be too low. Neither cell's value is known to be right. This capture's own is the first cell's, so it and the distance, Huang–Rhys factor, barrier and emission that go with it can't be trusted. The zero-phonon line doesn't depend on it.", "Where Pd has a partly filled d or f shell, its levels are less sure, since r²SCAN misplaces such a shell. That near the valence-band top, and at so high a charge, (+2/+1) may not lie in the gap at all, given the error of the correction for the cell's size.", "With the Fermi level at the valence-band top, the formation energy is 5.90 eV at a charge of −3 and 8.20 eV at −4. By these runs those charges are never stable, and in a larger cell the defect may not keep them.", "The level (+2/+1) lies inside r²SCAN's own valence band, and would leave the gap if it moved with that edge to HSE06's.", "The chemical potentials rest on energies at 0 K in r²SCAN, by our DFT code, of the elements, the host and any competing phases, each relaxed within its symmetry and searched for lower magnetic states in small cells. Those phases were picked from lists of known and predicted crystals by earlier calculations and learned potentials' estimates, so one may have been missed. Unmeasured cells that seem to be only the host with a little of the guest weren't counted."], "on HSE06": ["Our DFT code then relaxed the perfect cell and ten of the defect's structures in HSE06, on the same lattice. The perfect cell's atoms hardly moved. The valence-band top and the gap of 0.91 eV are HSE06's by our DFT code for the crystal's own cell, whose atoms were relaxed likewise, but on a k-mesh and with its symmetry kept. That narrowed the gap by 0.01 eV.", "At each structure's end our DFT code searched for a lower electronic state, with the net spin free. The atoms were held in that search, so it can miss a state that is lower only once they have moved. For the states that count it found none more than 0.03 eV lower.", "With r²SCAN, VASP also relaxed the states that are stable or nearly so in a larger supercell, of 96 atoms whose images lie 13.5 Å apart, and corrected them likewise. That changed their energies by +0.15 eV at +2, +0.26 eV at +1, +0.35 eV at 0 and +0.10 eV at −1. In that cell they and the perfect crystal were last relaxed with four k-points in place of one, which by itself changed their energies by up to 0.26 eV. HSE06 wasn't run in that cell, and its energies at those charges are given the same changes. A still larger cell might move a level by up to as much again, either way. Any other charge takes the change of the nearest one that was repeated.", "As the Fermi level rises through the gap, the defect's charge goes from +1 to 0, then −1. (+1/0) lies 0.21 eV above the valence-band top and 0.71 eV below the conduction-band bottom. (0/−1) lies 0.66 eV above the valence-band top and 0.25 eV below the conduction-band bottom.", "Counting from the valence-band top, the study from r²SCAN's energies, in HSE06's gap of 0.92 eV on r²SCAN's structure, has (+2/+1) at 0.03 eV; (+1/0) at 0.31 eV; (0/−1) at 0.72 eV.", "At a charge of −1, with one unpaired electron and 38% of the atoms' spin on one Pd and one Si, it has 4 Si at 2.32 to 2.35 Å, where Si had 4 Si at 2.36 Å. At a charge of 0, it has 4 Si at 2.32 to 2.37 Å, where Si had 4 Si at 2.36 Å, and lies 0.3 Å off the site. At a charge of +1, with one unpaired electron and 53% of the atoms' spin on one Pd and two Si, it has 4 Si at 2.36 to 2.39 Å, where Si had 4 Si at 2.36 Å.", "The defect's own relaxation in HSE06 gained 0.01 eV at +2, 0.01 eV at +1, 0.01 eV at 0, 0.01 eV at −1, 0.01 eV at −2, 0.01 eV at −3 and 0.01 eV at −4.", "At a charge of −1 the defect can capture a hole from the valence-band top, which frees 0.66 eV. The atoms then move, by 2.0 amu^½ Å in mass-weighted distance, and give 0.13 eV to phonons, so the emission peaks at 0.53 eV. By the forces that set off that motion, the phonons' mean energy is 31 meV, and so the Huang–Rhys factor is 4.3. That makes the band 0.15 eV wide at half its height in the cold, and 0.21 eV at 300 K. The two states' parabolas cross 0.52 eV up, which is the classical barrier to capture without light. Any error in HSE06's gap passes into these energies. Stiff modes rule the phonons' mean energy, so the Huang–Rhys factor is a lower bound. This isn't the light of a transition within Pd's own d or f shells, which wasn't calculated. This hybrid's light, as it's calculated here, wasn't checked against measurement.", "Where Pd has a partly filled d or f shell, its levels are less sure, since its starting structures and spins come from semilocal functionals, and a hybrid too can misplace such a shell."], "on DD-RSH-CAM": ["Our DFT code then relaxed the perfect cell and ten of the defect's structures in DD-RSH-CAM, on the same lattice. The perfect cell's atoms hardly moved. The valence-band top and the gap of 0.86 eV are DD-RSH-CAM's by our DFT code for the crystal's own cell, whose atoms were relaxed likewise, but on a k-mesh and with its symmetry kept. That narrowed the gap by 0.03 eV. DD-RSH-CAM's share of exact exchange falls from 100% at short range to 8% at long range, which is the inverse of the crystal's electronic permittivity, and is half way between at 0.4 Å.", "At each structure's end our DFT code searched for a lower electronic state, with the net spin free. The atoms were held in that search, so it can miss a state that is lower only once they have moved. For the states that count it found none more than 0.03 eV lower.", "With r²SCAN, VASP also relaxed the states that are stable or nearly so in a larger supercell, of 96 atoms whose images lie 13.5 Å apart, and corrected them likewise. That changed their energies by +0.15 eV at +2, +0.26 eV at +1, +0.35 eV at 0 and +0.10 eV at −1. In that cell they and the perfect crystal were last relaxed with four k-points in place of one, which by itself changed their energies by up to 0.26 eV. DD-RSH-CAM wasn't run in that cell, and its energies at those charges are given the same changes. A still larger cell might move a level by up to as much again, either way. Any other charge takes the change of the nearest one that was repeated.", "As the Fermi level rises through the gap, the defect's charge goes from +1 to 0, then −1. (+1/0) lies 0.20 eV above the valence-band top and 0.66 eV below the conduction-band bottom. (0/−1) lies 0.67 eV above the valence-band top and 0.20 eV below the conduction-band bottom.", "Counting from the valence-band top, the study from r²SCAN's energies, in HSE06's gap of 0.9 eV, has (+2/+1) at 0.03 eV; (+1/0) at 0.31 eV; (0/−1) at 0.72 eV. That puts (+2/+1) 0.89 eV, (+1/0) 0.62 eV and (0/−1) 0.21 eV below HSE06's conduction-band bottom.", "At a charge of −1, with one unpaired electron and 37% of the atoms' spin on one Pd and one Si, it has 4 Si at 2.32 Å, where Si had 4 Si at 2.36 Å. At a charge of 0, it has 4 Si at 2.32 to 2.36 Å, where Si had 4 Si at 2.36 Å, and lies 0.3 Å off the site. At a charge of +1, with one unpaired electron and 52% of the atoms' spin on one Pd and two Si, it has 4 Si at 2.36 to 2.38 Å, where Si had 4 Si at 2.36 Å.", "The defect's own relaxation in DD-RSH-CAM gained 0.00 eV at +2, 0.01 eV at +1, 0.01 eV at 0, 0.01 eV at −1, 0.01 eV at −2, 0.01 eV at −3 and 0.01 eV at −4.", "At a charge of +1 the defect can capture an electron from the conduction-band bottom, which frees 0.66 eV. The atoms then move, by 2.8 amu^½ Å in mass-weighted distance, and give 0.19 eV to phonons. By the forces that set off that motion, the phonons' mean energy is 28 meV. Any error in DD-RSH-CAM's gap passes into these energies. This isn't the light of a transition within Pd's own d or f shells, which wasn't calculated. This hybrid's light, as it's calculated here, wasn't checked against measurement. In r²SCAN a larger supercell with four k-points makes the relaxation energy 37% lower. If the defect's level is nearly degenerate, those four can hide a real Jahn–Teller distortion, and that cell's value may itself be too low. Neither cell's value is known to be right. This capture's own is the first cell's, so it and the distance, Huang–Rhys factor, barrier and emission that go with it can't be trusted. The zero-phonon line doesn't depend on it.", "Where Pd has a partly filled d or f shell, its levels are less sure, since its starting structures and spins come from semilocal functionals, and a hybrid too can misplace such a shell."]}, "run_times": ["HSE06 single point, with a search for lower states, in our DFT code, 2 runs (48 atoms): 95 to 141 s each on 8 vCPUs (AMD EPYC).", "HSE06 relaxation, with a search for lower states, in our DFT code, 11 runs (48 atoms): 81 to 1,090 s each on 8 vCPUs (AMD EPYC, Intel Xeon).", "HSE06 band edges of the host in our DFT code, 2 runs (4 atoms): 7 to 11 s each on 16 vCPUs (AMD EPYC, Intel Xeon).", "HSE06 relaxation of the host's own cell in our DFT code (4 atoms): 11 s on 8 vCPUs (Intel Xeon).", "DD-RSH-CAM single point, with a search for lower states, in our DFT code, 2 runs (48 atoms): 224 to 270 s each on 8 vCPUs (Intel Xeon).", "DD-RSH-CAM relaxation, with a search for lower states, in our DFT code, 11 runs (48 atoms): 62 to 2,240 s each on 8 vCPUs (AMD EPYC, Intel Xeon).", "DD-RSH-CAM band edges of the host in our DFT code, 2 runs (4 atoms): 9 to 14 s each on 16 vCPUs (AMD EPYC, Intel Xeon).", "DD-RSH-CAM relaxation of the host's own cell in our DFT code (4 atoms): 11 s on 8 vCPUs (AMD EPYC).", "HSE06 single point of a reference in our DFT code, 2 runs (1 to 2 atoms): 9 to 12 s each on 8 vCPUs (AMD EPYC).", "r²SCAN single point, with a search for lower states, in our DFT code, 5 runs (48 atoms): 23 to 93 s each on 8 vCPUs (AMD EPYC, Intel Xeon).", "r²SCAN single point of a reference in our DFT code, 2 runs (1 to 2 atoms): 2 to 3 s each on 8 vCPUs (AMD EPYC).", "G₀W₀ of the host in our DFT code (4 atoms): 16 s on 16 vCPUs (Intel Xeon).", "G₀W₀ of a doped supercell in our DFT code, 2 runs (48 atoms): 40 to 172 s each on 16 vCPUs (Intel Xeon)."]}